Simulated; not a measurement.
{"formula": "La2Ir4BiSb3", "space_group": "P-4m2", "property": "Mössbauer parameters", "of": {"nucleus": "121Sb"}, "method": {"name": "r²SCAN", "program": "dft", "known_error": "In our tests its isomer shifts missed 16 measured ones by 0.5 mm/s on average, and its quadrupole couplings missed 83 measured ones of various elements, three of them Sb's, by 10% in the median."}, "notes": ["The parameters are for atoms at rest. Velocities are for the γ ray of 37.13 keV. The coupling is eQVzz, for the ground level's tabulated quadrupole moment Q of −543 mb (Stone, IAEA, INDC(NDS)-0833, 2021). A site's number counts its element's sites in the structure's order.", "The hyperfine field rests on the calculated magnetic order, leaves out its orbital and dipolar parts, and isn't given as a value. At Sb in Pd₂MnSb it was 15% too large (Phys. Rev. C 13, OSTI 7362589).", "The isomer shift is against InSb, from the density at the nucleus by a straight line that is fitted to the measured shifts of 16 sites. In our tests that line put InSb itself at +0.47 mm/s, and not at zero. How well it ranks similar crystals hasn't been tested.", "Spin–orbit coupling is left out, which can move the gradients at and beside Ir, Bi and Sb. In our tests it moved some heavy elements' by next to nothing, and Bi's in Bi₂Se₃ by over half.", "The gradients are those of the magnetic state, whose order, uneven filling of the orbitals or slight distortion can give a site a gradient or an asymmetry that the structure's symmetry forbids.", "The remaining notes are on the crystal's structure and ground state.", "The magnetic orders were compared without spin–orbit coupling, which is strong on Ir, and can change which is lowest.", "r²SCAN can give a metal moments that are too large, or that the real one lacks, and can choose the wrong order."], "caution": "The crystal's structure or ground state is in some doubt; see the notes after the results.", "structure": {"cell": {"a": 4.584, "c": 10.646}, "sites": [["La", "2g", 0, 0.5, 0.2411], ["Ir", "1a", 0, 0, 0], ["Ir", "1b", 0.5, 0.5, 0], ["Ir", "2g", 0, 0.5, 0.6302], ["Bi", "1c", 0.5, 0.5, 0.5], ["Sb", "1d", 0, 0, 0.5], ["Sb", "2g", 0, 0.5, 0.8711]], "relaxed_in": "r²SCAN", "starting_structure": "a calculated one from the Alexandria database"}, "values": {"sites": {"Sb1": {"isomer_shift_mm_per_s": 1.29, "quadrupole_coupling_mm_per_s": 3.65, "Vzz_1e21_V_per_m2": -8.31, "asymmetry": 0, "Vzz_axis": "along c", "contact_hyperfine_field_T": null}, "Sb2": {"isomer_shift_mm_per_s": 2.65, "quadrupole_coupling_mm_per_s": 2.03, "Vzz_1e21_V_per_m2": -4.63, "asymmetry": 0.1, "Vzz_axis": "along c (towards a neighbouring Ir)", "contact_hyperfine_field_T": null}}, "mean_isomer_shift_mm_per_s": 2.2}, "ground_state": {"method": "r²SCAN", "program": "dft", "energy_above_hull_meV_per_atom": 74, "magnetic_order": "ferromagnetic", "kind_of_order_is_decided_in_this_method": false}, "notes_on_the_results": {"notes": ["At Sb1 the calculation gives a contact hyperfine field of −0.4 T, counted as positive along the crystal's net spin moment.", "At Sb2 the calculation gives a contact hyperfine field of +5.4 T, counted as positive along the crystal's net spin moment.", "By Löwdin's projections, Sb1's valence shell holds 1.58 s and 3.36 p electrons, of which the p orbital along the axis of Vzz holds 1.21 electrons, and the two across it 1.07 each on average; Sb2's valence shell holds 1.51 s and 3.42 p electrons, of which the p orbital along the axis of Vzz holds 1.14 electrons, and the two across it 1.14 each on average. These counts move charge from anions to cations, so they compare only between sites with like neighbours, and to about 0.03 electron. In our tests an imbalance of under 0.2 electron followed the gradient poorly. In a few test crystals an s electron was worth about −19 mm/s of shift, and a p electron +1.", "The remaining notes are on the crystal's structure and ground state.", "The magnetic order is undecided, since the lowest states are too close to rank with confidence."]}, "run_times": {"this_property": ["r²SCAN single point with electric field gradients, 2 runs (10 atoms, spin-polarised): 34 s (784 k-points) and 70 s (1,800 k-points) on 16 vCPUs (AMD EPYC).", "r²SCAN single point (10 atoms, 512 k-points, spin-polarised): 32 s on 16 vCPUs (AMD EPYC).", "Together these used 36 vCPU-minutes."]}}